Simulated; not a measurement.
{"material": "LaScO₃/SrZr₀.₅Hf₀.₅O₃ on SrZrO₃(001)", "family": "junctions of perovskite oxides", "design": {"substrate": "SrZrO3", "face": "001", "first": "LaScO3", "second": "SrZr0.5Hf0.5O3"}, "junction": "LaScO₃/SrZr₀.₅Hf₀.₅O₃ on SrZrO₃(001)", "structure": "perovskite", "substrate": "SrZrO₃", "face": "(001)", "method": {"program": "dft", "version": "0.2.0 for most permittivities and relaxations of superlattices", "settings": "PAW at 520 eV. Each layer is relaxed in r²SCAN as a strained bulk crystal. Its band edges are those of a dielectric-dependent hybrid, which is PBE0 with its share of exact exchange set once to the inverse of the layer's electronic permittivity in r²SCAN. r²SCAN adds the shifts from a finer k-mesh and from spin–orbit coupling. The potentials at the atoms of an r²SCAN superlattice line up the two layers, whose middles are held while the interfaces relax, and the barriers are the mean of its two interfaces'."}, "check_against_measurements": {"summary": "The barrier for holes was compared with five measured junctions (Schafranek et al., 2011; Treske et al., 2015; Baniecki et al., 2017; Kim et al., 2019; Hoffmann et al., 2026), which are too few for a verdict. Two of the five are photoemission values that their authors think 0.3 and 0.4 eV too small, and two more junctions were left out since laboratories disagree. Its mean error was 0.58 eV in a value, more than the measured values' mean size of 0.34 eV, and 0.43 eV in a change between two junctions, which beats predicting no change (0.73 eV) only through one of the five. Two barriers calculated as 1.1 eV were measured as 0.16 and 0.30 eV, and one calculated as −0.54 eV as 0.15 eV. HSE06, which hadn't been chosen beforehand, did better on the same five, with 0.37 eV in a value and 0.16 eV in a change. The barrier for electrons did worse than predicting no change, with a mean error of 1.2 eV on six junctions, whose values were derived from valence offsets and gaps, or from tunnelling fits that their authors call underestimates (Kim et al., 2017 and 2019; Cho et al., 2021). Alloys and the gaps are unchecked.", "properties": {"barrier for holes": {"bar": "missed, with too few cases, an error in a change of 0.43 eV, against a bar of 0.35 and 0.73 for predicting no change, and an error in a value of 0.58 eV, against a bar of 0.17", "least_change_taken_as_resolved": "0.75 eV"}}, "failed": {"barrier for electrons": "an error in a change of 0.83 eV, against a bar of 0.13 and 0.27 for predicting no change"}}, "warnings": "An alloy is one small ordered cell, the interfaces are undoped, and the atoms don't vibrate. Whether a layer could be grown, or would relax its strain, separate or take another structure, is untested. Each bulk layer keeps a centre of inversion, so a ferroelectric is calculated unpolarised. The superlattice's free planes can polarise. In five junctions with a titanate, barring their moves in the plane changed the r²SCAN line-up by up to 0.05 eV. Relaxed in the DFT code's r²SCAN, eleven alloys' lattice constants lay from 0.1% below to 0.8% above the interpolated ones, so an alloy's strains can be out by that much. Two B cations in equal amounts are in rock-salt order, whose gap may be far from a random alloy's. The layers share an AO plane at one interface and a BO₂ plane at the other, and the barriers are the mean of the two. Those planes leave no charge even where the cations' valences differ, so any electron gas is left out.", "definitions": "The barrier for electrons is the second layer's conduction edge less the first's, and that for holes is the first's valence edge less the second's. Of the four methods, the last is the result, and the only one that the check against measurements speaks of. The substrate only sets the lattice in the plane. Strain is positive under tension, against a lattice that in an alloy is interpolated linearly between calculated ones.", "barriers_from_the_first_layer_into_the_second_eV": {"r²SCAN": {"electrons": -0.214, "holes": 0.346}, "HSE06": {"electrons": -0.548, "holes": 0.385}, "dielectric-dependent hybrid": {"electrons": -0.426, "holes": 0.534}, "that hybrid with spin–orbit coupling": {"electrons": -0.461, "holes": 0.542}}, "calculated_alignment": "staggered (type II)", "layers": [{"material": "LaScO₃", "is_an_ordered_model_of_an_alloy": false, "strains_along_the_cell_vectors_in_the_plane_percent": [1.38, 1.38], "principal_strains_in_the_plane_percent": [1.38, 1.38], "strain_along_the_growth_percent": -1.19, "mean_bonds_A": {"Sc–O": 2.118}, "mean_B_O_B_angles_degrees": {"in the plane": 149.7, "across the plane": 145.8}, "electronic_permittivity_r2scan": 4.63, "share_of_exact_exchange": 0.216, "orbitals_of_the_edges_r2scan": {"valence": {"O 2p": 0.976, "La 5p": 0.006, "La 5d": 0.01}, "conduction": {"O 2p": 0.02, "Sc 3d": 0.629, "La 5d": 0.095, "La 4f": 0.255}}, "gap_eV": {"r²SCAN": 4.376, "HSE06": 5.706, "dielectric-dependent hybrid": 6.104, "that hybrid with spin–orbit coupling": 6.09}, "structure_before_relaxing_A": {"symbols": ["O", "O", "O", "O", "O", "O", "O", "O", "O", "O", "O", "O", "Sc", "Sc", "Sc", "Sc", "La", "La", "La", "La"], "cell": [[5.812, 0.0, 0.0], [0.0, 5.812, 0.0], [0.0, 0.0, 8.040702]], "positions": [[1.3077, 1.5983, -0.201035], [4.2137, 1.3077, 0.201035], [1.5983, 4.5043, -0.201035], [4.5043, 4.2137, 0.201035], [0.290575, 0.0, 2.010176], [2.615425, 2.906, 2.010176], [1.3077, 1.5983, 4.221386], [4.2137, 1.3077, 3.819317], [1.5983, 4.5043, 4.221386], [4.5043, 4.2137, 3.819317], [-0.290575, 0.0, 6.030527], [3.196575, 2.906, 6.030527], [0.0, 0.0, 0.0], [2.906, 2.906, 0.0], [0.0, 0.0, 4.020351], [2.906, 2.906, 4.020351], [2.906, 0.0, 2.010176], [0.0, 2.906, 2.010176], [2.906, 0.0, 6.030527], [0.0, 2.906, 6.030527]]}, "structure_after_relaxing_A": {"symbols": ["O", "O", "O", "O", "O", "O", "O", "O", "O", "O", "O", "O", "Sc", "Sc", "Sc", "Sc", "La", "La", "La", "La"], "cell": [[5.812, 0.0, 0.0], [0.0, 5.812, 0.0], [0.0, 0.0, 8.010681]], "positions": [[1.198196, 1.717703, 7.592056], [4.104196, 1.188297, 0.418624], [1.707804, 4.623703, 7.592056], [4.613804, 4.094297, 0.418624], [0.584795, 0.195125, 2.00267], [2.321205, 3.101125, 2.00267], [1.198196, 1.717703, 4.423965], [4.104196, 1.188297, 3.586716], [1.707804, 4.623703, 4.423965], [4.613804, 4.094297, 3.586716], [5.227205, -0.195125, 6.00801], [3.490795, 2.710875, 6.00801], [0.0, -0.0, -0.0], [2.906, 2.906, -0.0], [0.0, -0.0, 4.00534], [2.906, 2.906, 4.00534], [2.954974, -0.242173, 2.00267], [-0.048974, 2.663827, 2.00267], [2.857026, 0.242173, 6.00801], [0.048974, 3.148173, 6.00801]]}}, {"material": "SrZr₀.₅Hf₀.₅O₃", "is_an_ordered_model_of_an_alloy": true, "strains_along_the_cell_vectors_in_the_plane_percent": [0.28, 0.28], "principal_strains_in_the_plane_percent": [0.28, 0.28], "strain_along_the_growth_percent": -0.28, "mean_bonds_A": {"Zr–O": 2.101, "Hf–O": 2.085}, "mean_B_O_B_angles_degrees": {"in the plane": 157.5, "across the plane": 156.0}, "electronic_permittivity_r2scan": 4.16, "share_of_exact_exchange": 0.24, "orbitals_of_the_edges_r2scan": {"valence": {"O 2p": 0.987}, "conduction": {"O 2p": 0.025, "Zr 4d": 0.578, "Hf 5d": 0.397}}, "gap_eV": {"r²SCAN": 4.508, "HSE06": 5.544, "dielectric-dependent hybrid": 6.211, "that hybrid with spin–orbit coupling": 6.172}, "structure_before_relaxing_A": {"symbols": ["O", "O", "O", "O", "O", "O", "O", "O", "O", "O", "O", "O", "Zr", "Hf", "Hf", "Zr", "Sr", "Sr", "Sr", "Sr"], "cell": [[5.812, 0.0, 0.0], [0.0, 5.812, 0.0], [0.0, 0.0, 8.183453]], "positions": [[1.3077, 1.5983, -0.204581], [4.2137, 1.3077, 0.204581], [1.5983, 4.5043, -0.204581], [4.5043, 4.2137, 0.204581], [0.290608, 0.0, 2.045863], [2.615392, 2.906, 2.045863], [1.3077, 1.5983, 4.296307], [4.2137, 1.3077, 3.887146], [1.5983, 4.5043, 4.296307], [4.5043, 4.2137, 3.887146], [-0.290608, 0.0, 6.13759], [3.196608, 2.906, 6.13759], [0.0, 0.0, 0.0], [2.906, 2.906, 0.0], [0.0, 0.0, 4.091727], [2.906, 2.906, 4.091727], [2.906, 0.0, 2.045863], [0.0, 2.906, 2.045863], [2.906, 0.0, 6.13759], [0.0, 2.906, 6.13759]]}, "structure_after_relaxing_A": {"symbols": ["O", "O", "O", "O", "O", "O", "O", "O", "O", "O", "O", "O", "Zr", "Hf", "Hf", "Zr", "Sr", "Sr", "Sr", "Sr"], "cell": [[5.812, 0.0, 0.0], [0.0, 5.812, 0.0], [-0.001026, 0.0, 8.174275]], "positions": [[1.273094, 1.644114, 7.861344], [4.167474, 1.271761, 0.313638], [1.643499, 4.540239, 7.860636], [4.53788, 4.167886, 0.31293], [0.423674, 0.095869, 2.051226], [2.481813, 3.001869, 2.035911], [1.260961, 1.634239, 4.400775], [4.179607, 1.261886, 3.774207], [1.631367, 4.550114, 4.400067], [4.550013, 4.177761, 3.773499], [5.3873, -0.095869, 6.123048], [3.329161, 2.810131, 6.138363], [-0.0, 0.0, -0.0], [2.906, 2.906, -0.0], [-0.000513, 0.0, 4.087137], [2.905487, 2.906, 4.087137], [2.940317, -0.155825, 2.042858], [-0.03483, 2.750175, 2.044279], [2.870657, 0.155825, 6.131416], [0.033804, 3.061825, 6.129995]]}}], "superlattice": {"thicknesses_A": {"LaScO₃": 22.0, "SrZr₀.₅Hf₀.₅O₃": 26.6}, "atoms_held": [1, 3, 6, 8, 11, 14, 17, 20, 23, 26, 29, 31, 34, 36, 39, 42, 45, 48, 51, 53, 56, 59, 63, 66, 70, 73, 76, 79, 82, 85, 89, 92, 95, 98, 102, 105, 108, 111, 115, 118], "structure_before_relaxing_A": {"symbols": ["O", "O", "O", "O", "O", "O", "O", "O", "O", "O", "O", "O", "O", "O", "O", "O", "O", "O", "O", "O", "O", "O", "O", "O", "O", "O", "O", "O", "O", "O", "O", "O", "O", "Sc", "Sc", "Sc", "Sc", "Sc", "Sc", "Sc", "Sc", "Sc", "Sc", "Sc", "La", "La", "La", "La", "La", "La", "La", "La", "La", "La", "La", "O", "O", "O", "O", "O", "O", "O", "O", "O", "O", "O", "O", "O", "O", "O", "O", "O", "O", "O", "O", "O", "O", "O", "O", "O", "O", "O", "O", "O", "O", "O", "O", "O", "O", "O", "O", "O", "O", "O", "Zr", "Zr", "Zr", "Hf", "Hf", "Hf", "Hf", "Hf", "Hf", "Hf", "Zr", "Zr", "Zr", "Sr", "Sr", "Sr", "Sr", "Sr", "Sr", "Sr", "Sr", "Sr", "Sr", "Sr", "Sr", "Sr"], "cell": [[5.812, 0.0, 0.0], [0.0, 5.812, 0.0], [-0.003334, 0.0, 48.595766]], "positions": [[1.194862, 1.717703, 48.177142], [1.198196, 1.717703, 7.592056], [1.198196, 1.717703, 15.602737], [4.104196, 1.188297, 8.429305], [4.104196, 1.188297, 16.439986], [1.704469, 4.623703, 48.177142], [1.707804, 4.623703, 7.592056], [1.707804, 4.623703, 15.602737], [4.613804, 4.094297, 8.429305], [4.613804, 4.094297, 16.439986], [0.584795, 0.195125, 2.00267], [0.584795, 0.195125, 10.013351], [0.584795, 0.195125, 18.024032], [2.321205, 3.101125, 2.00267], [2.321205, 3.101125, 10.013351], [2.321205, 3.101125, 18.024032], [1.198196, 1.717703, 4.423965], [1.198196, 1.717703, 12.434646], [1.198196, 1.717703, 20.445327], [4.104196, 1.188297, 3.586716], [4.104196, 1.188297, 11.597397], [4.104196, 1.188297, 19.608078], [1.707804, 4.623703, 4.423965], [1.707804, 4.623703, 12.434646], [1.707804, 4.623703, 20.445327], [4.613804, 4.094297, 3.586716], [4.613804, 4.094297, 11.597397], [4.613804, 4.094297, 19.608078], [5.227205, 5.616875, 6.00801], [5.227205, 5.616875, 14.018691], [3.490795, 2.710875, 6.00801], [3.490795, 2.710875, 14.018691], [3.490795, 2.710875, 22.029372], [0.0, 0.0, 0.0], [0.0, 0.0, 8.010681], [0.0, 0.0, 16.021362], [2.906, 2.906, 8.010681], [2.906, 2.906, 16.021362], [0.0, 0.0, 4.00534], [0.0, 0.0, 12.016021], [0.0, 0.0, 20.026702], [2.906, 2.906, 4.00534], [2.906, 2.906, 12.016021], [2.906, 2.906, 20.026702], [2.954974, 5.569827, 2.00267], [2.954974, 5.569827, 10.013351], [2.954974, 5.569827, 18.024032], [5.763026, 2.663827, 2.00267], [5.763026, 2.663827, 10.013351], [5.763026, 2.663827, 18.024032], [2.857026, 0.242173, 6.00801], [2.857026, 0.242173, 14.018691], [0.048974, 3.148173, 6.00801], [0.048974, 3.148173, 14.018691], [0.048974, 3.148173, 22.029372], [1.273864, 1.644114, 23.760011], [1.272838, 1.644114, 31.934286], [1.271812, 1.644114, 40.108561], [4.167218, 1.271761, 24.38658], [4.166192, 1.271761, 32.560855], [4.165166, 1.271761, 40.73513], [4.167474, 1.271761, 0.313638], [1.644269, 4.540239, 23.759303], [1.643243, 4.540239, 31.933578], [1.642217, 4.540239, 40.107853], [4.537624, 4.167886, 24.385872], [4.536598, 4.167886, 32.560147], [4.535572, 4.167886, 40.734422], [4.53788, 4.167886, 0.31293], [0.423418, 0.095869, 26.124168], [0.422392, 0.095869, 34.298443], [0.421366, 0.095869, 42.472718], [2.481557, 3.001869, 26.108853], [2.480531, 3.001869, 34.283128], [2.479505, 3.001869, 42.457403], [1.260705, 1.634239, 28.473717], [1.259679, 1.634239, 36.647992], [1.258653, 1.634239, 44.822267], [4.179351, 1.261886, 27.847149], [4.178325, 1.261886, 36.021424], [4.177299, 1.261886, 44.195699], [1.631111, 4.550114, 28.473009], [1.630085, 4.550114, 36.647284], [1.629059, 4.550114, 44.821559], [4.549757, 4.177761, 27.846441], [4.548731, 4.177761, 36.020716], [4.547705, 4.177761, 44.194991], [5.38807, 5.716131, 22.021715], [5.387044, 5.716131, 30.19599], [5.386018, 5.716131, 38.370265], [5.384992, 5.716131, 46.54454], [3.328905, 2.810131, 30.211305], [3.327879, 2.810131, 38.38558], [3.326853, 2.810131, 46.559855], [-0.000256, 0.0, 24.072942], [-0.001282, 0.0, 32.247217], [-0.002308, 0.0, 40.421492], [2.905744, 2.906, 24.072942], [2.904718, 2.906, 32.247217], [2.903692, 2.906, 40.421492], [2.906, 2.906, 0.0], [-0.000769, 0.0, 28.160079], [-0.001795, 0.0, 36.334354], [-0.002821, 0.0, 44.508629], [2.905231, 2.906, 28.160079], [2.904205, 2.906, 36.334354], [2.903179, 2.906, 44.508629], [2.940061, 5.656175, 26.1158], [2.939035, 5.656175, 34.290075], [2.938009, 5.656175, 42.46435], [5.776914, 2.750175, 26.117221], [5.775888, 2.750175, 34.291496], [5.774862, 2.750175, 42.465771], [2.871427, 0.155825, 22.030083], [2.870401, 0.155825, 30.204358], [2.869375, 0.155825, 38.378633], [2.868349, 0.155825, 46.552908], [0.033548, 3.061825, 30.202937], [0.032522, 3.061825, 38.377212], [0.031496, 3.061825, 46.551487]]}, "structure_after_relaxing_A": {"symbols": ["O", "O", "O", "O", "O", "O", "O", "O", "O", "O", "O", "O", "O", "O", "O", "O", "O", "O", "O", "O", "O", "O", "O", "O", "O", "O", "O", "O", "O", "O", "O", "O", "O", "Sc", "Sc", "Sc", "Sc", "Sc", "Sc", "Sc", "Sc", "Sc", "Sc", "Sc", "La", "La", "La", "La", "La", "La", "La", "La", "La", "La", "La", "O", "O", "O", "O", "O", "O", "O", "O", "O", "O", "O", "O", "O", "O", "O", "O", "O", "O", "O", "O", "O", "O", "O", "O", "O", "O", "O", "O", "O", "O", "O", "O", "O", "O", "O", "O", "O", "O", "O", "Zr", "Zr", "Zr", "Hf", "Hf", "Hf", "Hf", "Hf", "Hf", "Hf", "Zr", "Zr", "Zr", "Sr", "Sr", "Sr", "Sr", "Sr", "Sr", "Sr", "Sr", "Sr", "Sr", "Sr", "Sr", "Sr"], "cell": [[5.812, 0.0, 0.0], [0.0, 5.812, 0.0], [-0.003334, 0.0, 48.595766]], "positions": [[1.218407, 1.719615, 48.302159], [1.198196, 1.717703, 7.592056], [1.195008, 1.717985, 15.597106], [4.104196, 1.188297, 8.429305], [4.098147, 1.18232, 16.437673], [1.713808, 4.602777, 48.300372], [1.707804, 4.623703, 7.592056], [1.706634, 4.623837, 15.602489], [4.613804, 4.094297, 8.429305], [4.611839, 4.095, 16.44762], [0.561355, 0.187128, 2.008178], [0.584795, 0.195125, 10.013351], [0.581113, 0.196774, 18.019856], [2.349666, 3.072772, 2.00092], [2.321205, 3.101125, 10.013351], [2.329375, 3.085886, 18.016906], [1.195565, 1.725894, 4.414401], [1.198196, 1.717703, 12.434646], [1.156783, 1.731935, 20.407722], [4.102714, 1.192072, 3.587177], [4.104196, 1.188297, 11.597397], [4.107113, 1.201798, 19.608679], [1.717686, 4.631597, 4.408278], [1.707804, 4.623703, 12.434646], [1.622463, 4.545835, 20.393649], [4.616151, 4.090709, 3.590383], [4.613804, 4.094297, 11.597397], [4.586798, 4.098749, 19.647762], [5.227459, 5.614673, 6.007778], [5.227205, 5.616875, 14.018691], [3.490693, 2.710323, 6.00882], [3.490795, 2.710875, 14.018691], [3.448244, 2.793138, 22.071978], [0.024582, -0.007264, -0.041246], [0.0, 0.0, 8.010681], [-0.002631, 0.002868, 16.021487], [2.906, 2.906, 8.010681], [2.904295, 2.904556, 16.022177], [-0.005679, -0.001342, 3.999784], [0.0, 0.0, 12.016021], [0.004887, -0.000515, 20.016566], [2.914356, 2.91272, 4.016184], [2.906, 2.906, 12.016021], [2.875594, 2.891679, 20.020739], [2.935259, 5.598029, 1.998107], [2.954974, 5.569827, 10.013351], [2.95183, 5.570156, 18.031407], [5.761142, 2.658034, 1.996844], [5.763026, 2.663827, 10.013351], [5.758262, 2.671063, 18.037444], [2.856757, 0.241795, 6.00957], [2.857026, 0.242173, 14.018691], [0.050594, 3.147773, 6.008318], [0.048974, 3.148173, 14.018691], [0.038057, 3.147277, 21.939864], [1.221164, 1.699996, 23.690793], [1.272838, 1.644114, 31.934286], [1.269492, 1.644459, 40.106568], [4.142425, 1.262136, 24.423664], [4.166192, 1.271761, 32.560855], [4.160704, 1.267918, 40.732188], [4.135271, 1.267937, 0.427962], [1.621835, 4.53063, 23.717469], [1.643243, 4.540239, 31.933578], [1.643912, 4.540615, 40.107514], [4.542438, 4.159317, 24.412062], [4.536598, 4.167886, 32.560147], [4.536471, 4.162998, 40.732267], [4.543835, 4.140585, 0.424761], [0.441751, 0.110339, 26.121795], [0.422392, 0.095869, 34.298443], [0.41752, 0.09548, 42.474397], [2.471278, 3.003209, 26.105486], [2.480531, 3.001869, 34.283128], [2.477046, 2.997856, 42.455141], [1.262579, 1.636829, 28.478305], [1.259679, 1.634239, 36.647992], [1.254865, 1.641149, 44.823875], [4.183348, 1.26672, 27.846759], [4.178325, 1.261886, 36.021424], [4.171028, 1.262205, 44.191471], [1.633187, 4.553147, 28.470589], [1.630085, 4.550114, 36.647284], [1.631912, 4.550579, 44.819242], [4.547407, 4.184629, 27.841192], [4.548731, 4.177761, 36.020716], [4.542963, 4.176564, 44.189206], [5.337904, 5.63311, 22.067578], [5.388834, 5.717418, 30.19366], [5.386018, 5.716131, 38.370265], [5.371272, 5.696027, 46.542286], [3.329368, 2.814309, 30.209469], [3.327879, 2.810131, 38.38558], [3.342291, 2.798686, 46.560898], [-0.024514, 0.019869, 24.069483], [-0.001282, 0.0, 32.247217], [-0.002464, -0.00136, 40.428721], [2.913885, 2.913432, 24.065642], [2.904718, 2.906, 32.247217], [2.903233, 2.904538, 40.41881], [2.876281, 2.9039, -0.03838], [0.002777, 0.002019, 28.159123], [-0.001795, 0.0, 36.334354], [-0.010833, 0.003705, 44.530008], [2.903866, 2.904301, 28.159419], [2.904205, 2.906, 36.334354], [2.901822, 2.906634, 44.494732], [2.941192, 5.645621, 26.138883], [2.939035, 5.656175, 34.290075], [2.933473, 5.655449, 42.463625], [5.77401, 2.752398, 26.127731], [5.775888, 2.750175, 34.291496], [5.773093, 2.747336, 42.466768], [2.853459, 0.18808, 21.96803], [2.871974, 0.154963, 30.209229], [2.869375, 0.155825, 38.378633], [2.870909, 0.157559, 46.535746], [0.03339, 3.062863, 30.208066], [0.032522, 3.061825, 38.377212], [0.034892, 3.088325, 46.542199]]}}, "run_times": ["r²SCAN relaxation of a strained layer in the DFT code, 4 runs (20 atoms): 33 to 296 s each on 16 vCPUs (AMD EPYC, Intel Xeon).", "r²SCAN bands and permittivity of a strained layer in the DFT code, 2 runs (20 atoms): 111 to 145 s each on 16 vCPUs (Intel Xeon).", "r²SCAN, HSE06, dielectric-dependent hybrid and spin–orbit levels of a strained layer in the DFT code, 2 runs (20 atoms): 187 to 244 s each on 16 vCPUs (AMD EPYC, Intel Xeon).", "r²SCAN relaxation of the superlattice (120 atoms): 296 s on 16 vCPUs (Intel Xeon)."]}